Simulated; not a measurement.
{"formula": "Mg2Si", "space_group": "Fm-3m", "property": "the elastic constants, and the bulk, shear and Young's moduli", "method": {"name": "small strains, starting from the crystal as relaxed in rev-vdW-DF2", "program": "VASP 6.6.1", "run_in": "rev-vdW-DF2", "as_run": ["VASP strained the relaxed crystal, in rev-vdW-DF2."], "in_general": "The cell is strained slightly along each independent direction, its atoms are relaxed, and the elastic constants are read from the stresses, in the ground state's own method and magnetic order. The moduli are Hill's means for a dense polycrystal at 0 K. They say how a perfect crystal gives at first, and nothing of when it yields or breaks. Our DFT code, VASP or ABINIT gives the forces and stresses, and our own scripts fit the constants to them. Outside our DFT code they also relax the atoms, and they correct VASP's stress for its cutoff."}, "notes": ["VASP strained the relaxed crystal, in rev-vdW-DF2."], "structure": {"cell": {"a": 6.344}, "sites": [["Mg", "8c", 0.25, 0.25, 0.25], ["Si", "4a", 0, 0, 0]], "relaxed_in": "rev-vdW-DF2", "starting_structure": "a measured one from the Crystallography Open Database"}, "values": {"bulk_modulus_in_GPa": 55, "shear_modulus_in_GPa": 46, "Young's_modulus_in_GPa": 107}, "notes_on_the_results": {"notes": ["Elastic constants in GPa (atoms relaxed under strains of about 1%): C₁₁ = 117, C₁₂ = 23.6, C₄₄ = 45.4.", "A polycrystal, by Hill's mean: bulk modulus 54.6 GPa, shear modulus 45.9 GPa, Young's modulus 107 GPa, Poisson's ratio 0.17."]}, "run_times": {"this_calculation": ["The learned potential PET-OMat, finite-difference Hessian to precondition DFT's relaxation, 2 runs (3 atoms): 7 to 8 s each on 4 vCPUs (AMD EPYC).", "VASP, rev-vdW-DF2 relaxation in a fixed cell for the elastic constants, 2 runs (3 atoms, 17×17×17 k-mesh, 2 steps): 1.9 to 3.1 min each on 16 vCPUs (AMD EPYC).", "Together these used 82 vCPU-minutes."]}}